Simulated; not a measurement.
{"formula": "K2Ti6O13", "space_group": "C2/m", "property": "an insulator's quasiparticle gap, with spin–orbit coupling", "method": {"name": "G₀W₀ with spin–orbit coupling, starting from the crystal as relaxed in r²SCAN", "program": "dft", "run_in": "G₀W₀ from r²SCAN", "as_run": ["G₀W₀ from r²SCAN, by the DFT code, on the structure that r²SCAN relaxed in the DFT code, with the screening's full dependence on frequency and without phonons."], "in_general": "One step of many-body perturbation theory corrects the band edges, usually r²SCAN's. With elements beyond Ni, each then moves as spin–orbit coupling moves it in r²SCAN. Excitons and phonons are left out. On 23 heavy-atom crystals it missed measured gaps by 0.2 eV on average and 0.9 at worst, mostly too wide. Beyond those, CsF's was 0.8 too narrow. Those tests extrapolated the basis, where this calculation takes the DFT code's correction for it, and their errors needn't hold where compact d or f levels form a band edge. The DFT code calculates the quasiparticle levels, and r²SCAN's with and without the coupling. Our own scripts extrapolate the first in k-points, apply the DFT code's correction for the incomplete basis, interpolate them onto the crystal's denser bands, and add the coupling's effect.", "caveats": ["No parameter was fitted to measurement, but r²SCAN is G₀W₀'s usual start here because it came nearest to measured gaps in tests, which may have included this crystal."]}, "notes": ["G₀W₀ from r²SCAN, by the DFT code, on the structure that r²SCAN relaxed in the DFT code, with the screening's full dependence on frequency and without phonons."], "caution": "Some of these results are doubtful; see the notes after them.", "structure": {"cell": {"a": 15.625, "b": 3.787, "c": 9.138, "beta": 99.81}, "sites": [["K", "4i", 0.4545, 0, 0.2448], ["Ti", "4i", 0.1146, 0, 0.0965], ["Ti", "4i", 0.1709, 0, 0.4376], ["Ti", "4i", 0.2319, 0, 0.7761], ["O", "2a", 0, 0, 0], ["O", "4i", 0.0779, 0, 0.2908], ["O", "4i", 0.1346, 0, 0.6159], ["O", "4i", 0.1669, 0, 0.9157], ["O", "4i", 0.2392, 0, 0.2406], ["O", "4i", 0.2965, 0, 0.5716], ["O", "4i", 0.3581, 0, 0.887]], "relaxed_in": "r²SCAN", "starting_structure": "a measured one from the Crystallography Open Database"}, "values": {"band_gap_by_G₀W₀_in_eV": 4.56, "least_direct_gap_by_G₀W₀_in_eV": 4.62, "excess_of_the_least_direct_gap_over_the_band_gap_by_G₀W₀_in_eV": 0.06}, "notes_on_the_results": {"notes": ["Band gap by G₀W₀: 4.56 eV, indirect, from the zone-boundary point k = (0.5, 0.5, −0.5) to Γ. The least direct gap is 4.62 eV, at a point near k = (1, 0.33, 0). Other k-points, in another valley or along a flat band, lie so near an edge in energy that whether the gap is direct is too close to tell. Taken at face value, the valence band is about as high at the zone-boundary point k = (0.5, 0.5, 0) as at the zone-boundary point k = (0.5, 0.5, −0.5), and the conduction band is 0.01 eV higher at the zone-boundary point k = (0, 0, 0.5) than at Γ. Here k is in the reciprocal axes of the conventional cell. No atom is heavy enough for spin–orbit coupling to matter, so it wasn't calculated.", "In r²SCAN, G₀W₀'s two edge states lie 3.29 eV apart. With bare exact exchange in place of r²SCAN's exchange and correlation they would lie 15.8 eV apart, so screening takes back 11.3 eV. The quasiparticles' weights Z are 0.73 at the top and 0.73 at the bottom.", "Convergence: 24 k-points, with the screening and the empty bands cut off at 100 eV, give an unconverged 4.68 eV between the final edge states. Extrapolating the mesh, from 10 and 24 points, changes that by 0.00 eV. The DFT code's own correction for the incomplete basis, taken from two further runs on that finer mesh, one without it and one with it and with the program's own choice of bands and screening cutoff, changes those states' separation by −0.13 eV. The numerical error is about ±0.25 eV, mostly from the basis. That error's share from the basis isn't measured for this crystal, but is taken as 40% of the correction, and at least 0.25 eV.", "The compact d levels of Ti converge very slowly with the basis in GW, so where they form a band edge, the gap rests on the DFT code's correction for that basis, and may be off by a few tenths of an eV. But its accuracy isn't established for Ti, where the error may be larger."], "on_the_method": {"caveats": ["The compact d levels of Ti converge very slowly with the basis in GW, so where they form a band edge, the gap rests on the DFT code's correction for that basis, and may be off by a few tenths of an eV. But its accuracy isn't established for Ti, where the error may be larger.", "The numerical error is about ±0.25 eV, mostly from the basis. That error's share from the basis isn't measured for this crystal, but is taken as 40% of the correction, and at least 0.25 eV."], "uncertainty_of_the_calculation": {"band gap": "0.25 eV"}}}, "run_times": {"this_calculation": ["G₀W₀@r²SCAN quasiparticle energies with their ground state (21 atoms, 10 k-points, 689 bands, 100 eV screening cutoff): 98 s on 4 vCPUs (Intel Xeon).", "G₀W₀@r²SCAN quasiparticle energies with their ground state (21 atoms, 24 k-points, 689 bands, 100 eV screening cutoff): 75 s on 16 vCPUs (AMD EPYC).", "G₀W₀@r²SCAN quasiparticle energies without the basis correction, with their ground state (21 atoms, 24 k-points, 689 bands, 100 eV screening cutoff): 85 s on 16 vCPUs (Intel Xeon).", "G₀W₀@r²SCAN quasiparticle energies with the basis correction, with their ground state (21 atoms, 24 k-points, 489 bands, 100 eV screening cutoff): 91 s on 16 vCPUs (Intel Xeon).", "r²SCAN single point with band energies (21 atoms, 36 k-points, bands at 10 k-points): 15 s on 4 vCPUs (Intel Xeon).", "Together these used 74 vCPU-minutes."]}}